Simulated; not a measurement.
{"formula": "HfZrS6", "space_group": "Pm", "property": "refractive index and optical absorption", "method": {"name": "r²SCAN+rVV10 by independent particles, moved to HSE06's gap, without excitons, local fields, phonons or spin–orbit coupling", "program": "dft", "known_error": "In our tests on 54 crystals with direct gaps over 1.2 eV, it missed the refractive index measured below the gap by 3% on average, while Abbe numbers were about a quarter too high, and absorption near the edge was often only half the measured."}, "notes": ["Local fields would lower the index and the absorption most for light polarised perpendicular to its layers. In our tests on four layered semiconductors, that index less the one within the layers was 0.2 to 0.6 too high, so a large birefringence may be half the real one, and a small one many times too small or of the wrong sign.", "The onsets share the error of HSE06's gap. In our tests on 150 semiconductors to which it gave 1 to 4 eV, HSE06 missed the measured gap by 0.3 eV on average, and was up to about 1 eV too narrow in ionic ones.", "Coordinates of k are in the reciprocal axes of the conventional cell.", "The remaining notes are on the crystal's structure and ground state.", "The gap in r²SCAN+rVV10 is typically 20 to 30% too narrow, by our tests."], "caution": "Some of these results are doubtful; see the notes after them.", "structure": {"cell": {"a": 5.125, "b": 3.616, "c": 9.001, "beta": 97.41}, "sites": [["Hf", "1a", 0, 0, 0], ["Zr", "1b", 0.4303, 0.5, 0.6905], ["S", "1a", 0.1865, 0, 0.516], ["S", "1a", 0.478, 0, 0.9007], ["S", "1a", 0.5898, 0, 0.5132], ["S", "1b", 0.2441, 0.5, 0.1722], ["S", "1b", 0.839, 0.5, 0.175], ["S", "1b", 0.9532, 0.5, 0.7931]], "relaxed_in": "r²SCAN+rVV10", "starting_structure": "a calculated one from the Materials Project"}, "values": {"refractive_index_at_long_wavelengths": 2.71, "electronic_permittivity": 7.34, "refractive_index_at_589_nm": 2.96, "refractive_index_at_589_nm_by_polarisation": {"perpendicular to the ab plane": 2.74, "along a": 3.03, "along b": 3.11}, "birefringence_at_long_wavelengths": 0.243, "birefringence_at_589_nm": 0.369, "abbe_number": null, "onset_of_direct_absorption_at_1_per_μm_eV": 2.31, "onset_above_band_gap_eV": 0.35, "onset_of_direct_absorption_at_10_per_μm_eV": 2.72, "direct_absorption_at_589_nm_per_μm": 0.3, "efficiency_of_an_ideal_solar_cell_0.5_μm_thick_by_direct_absorption_percent": 15.1}, "ground_state": {"method": "r²SCAN+rVV10", "program": "dft", "energy_above_hull_meV_per_atom": 0, "magnetic_order": "none"}, "notes_on_the_results": {"notes": ["Every transition is moved up by 0.53 eV, which makes the least direct gap 2.01 eV, as in HSE06. The band gap in HSE06 is 1.96 eV, and without phonons nothing is absorbed between the two.", "The transition across r²SCAN+rVV10's least direct gap, at the zone-boundary point k = (0, 0, 0.5), is weak: its Kane energy 2|p|²/m is 0.01 eV, as a mean over polarisations. The first transition at that point whose mean Kane energy is 1 eV or more lies 0.84 eV higher.", "Some polarisation reaches 1 per μm at 2.28 eV, and at 2.37 eV all of them do, a spread of 0.09 eV. The first polarisation lies at 11° from a and the last nearly perpendicular to the ab plane, 86° apart.", "Up to 9 eV, the mean ε₂, smoothed, has peaks of 2.3 at 2.8 eV and 13 at 5.8 eV.", "Light of 589 nm lies above the direct gap, so the index there is the real part of a complex one, which we haven't tested and which can change fast with the wavelength. The mean index rises by 0.2710 from 656 to 486 nm, for an Abbe number of 7.3, which doesn't count, since the crystal absorbs at or near those wavelengths.", "Sunlight (AM1.5G) offers 15.6 mA/cm² above the band gap of 1.96 eV, of which a film 500 nm thick on a mirror, with no reflection at its front, absorbs 10.0 by direct transitions. With only the radiative loss of a perfect absorber with that gap, a film's efficiency would be 15.1%."]}, "run_times": {"this_property": ["HSE06 single point with band energies (8 atoms, 96 k-points, bands at 4 k-points): 35 s on 16 vCPUs (AMD EPYC).", "r²SCAN+rVV10 single point with independent-particle optics, 2 runs (8 atoms, 120 k-points): 27 s (1 k-point for the optics, 22 empty bands) and 5.8 min (43 empty bands) on 4 vCPUs (AMD EPYC).", "Together these used 34 vCPU-minutes."]}}